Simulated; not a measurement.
{"formula": "Na2VF6", "space_group": "C2/m", "property": "magnetic ground state among collinear orders", "method": {"name": "r²SCAN+U (U = 1 eV on V)", "program": "dft", "known_error": "On oxides and halides with a U in our tests, it told rightly whether a magnet has a net moment or is an antiferromagnet in 158 of 184, missed measured ordered moments by 0.3 μB on average, and gave an order to 10 of 11 that really have none. Its competing phases and elements may have used any of our builds. Put on one zero, their energies agreed within 0.13 meV per atom in nine of ten, but about one magnetic run in fifty ended in another state."}, "notes": ["The moments are spins alone, and a site's is that within a sphere whose radius is about 0.4 of its atom's shortest bond.", "In our tests on five chlorides and bromides, the gap in r²SCAN with a U was up to 1.5 eV too narrow. We have tested no fluoride, whose gap may be several eV too narrow.", "A U can give moments to a compound with one d electron that really has none, as it does the metal SrVO₃, and VO₂, whose ions really pair.", "With a U, an order of the d orbitals can distort a crystal far more than it really does."], "caution": "Some of these results are doubtful; see the notes after them.", "values": {"magnetic_order": "ferromagnetic", "kind_of_order_is_decided_in_this_method": false, "net_moment_μB_per_formula_unit": 1.0, "magnetisation_T": 0.1, "site_moments_μB": {"V": 0.79}, "list_of_orders": [{"order": "spins opposed in all of the V–V pairs at 4.61 Å and none at 5.31 Å", "energy_meV_per_magnetic_atom": -0.1}, {"order": "spins opposed in all of the V–V pairs at 4.61 Å and half at 5.31 Å", "energy_meV_per_magnetic_atom": 0.0}, {"order": "parallel spins", "energy_meV_per_magnetic_atom": 0}, {"order": "spins opposed in half of the V–V pairs at 4.61 Å and half at 5.31 Å", "energy_meV_per_magnetic_atom": 0.0}]}, "structure": {"cell": {"a": 5.351, "b": 9.169, "c": 4.607, "beta": 90.31}, "sites": [["Na", "4g", 0, 0.3333, 0], ["V", "2c", 0, 0, 0.5], ["F", "4i", 0.2869, 0, 0.7336], ["F", "8j", 0.1436, 0.141, 0.2691]], "relaxed_in": "r²SCAN+U (U = 1 eV on V)", "starting_structure": "a calculated one, made by putting other elements into a structure from the Materials Project or the Crystallography Open Database and relaxing it with the learned potential PET-OMat"}, "ground_state": {"method": "r²SCAN+U", "program": "dft", "energy_above_hull_meV_per_atom": 19}, "notes_on_the_results": {"notes": ["By their coarse meshes of k-points, the list's energies can be several meV off.", "The lowest orders that were compared lie within 1 meV per magnetic atom of each other, so in this method the crystal would order only below about 10 K, if at all, unless other pairs of spins couple more strongly.", "The crystal's structure is within 0.1 Å of space group P-31m.", "The crystal's relaxation began in space group P-31m with 9 atoms in the primitive cell, and didn't keep that symmetry.", "The crystal lies 19 meV per atom above another structure of this formula, one built by analogy with a form of Na₂NbF₆, in space group P4_2/mnm.", "The magnetic order is undecided, since the lowest states are too close to rank with confidence. One of them has opposed spins and no net moment, and the values are for another.", "No state is clearly lower than this one, of those found from eight collinear starts. The list's distances and energies, per V, are from rougher runs with fewer k-points, on the structure relaxed from parallel spins. With the full k-points, and relaxed only where that promised a gain, the best other state lies 0.1 meV per V lower. That is so slight that parallel spins are shown by convention. The gap depends on the order: in r²SCAN+U and on the same k-points, another state, with opposed spins and no net moment, has a gap that is 0.08 eV wider. In the rougher runs, an opposed order at 0.0 meV per V has a gap in r²SCAN+U that is 0.14 eV wider than parallel spins'. The list leaves out further states, from 0.0 up.", "The electrons with a U may settle in several states, and this is the lowest that a search found in this cell. The orbitals with a U have less symmetry than the starting structure, and the atoms were free to follow. A run that starts from free atoms' orbitals, with high parallel spins, ends instead in a metal. That lies 37 meV per atom above the lowest state that a search of the orbitals finds, with both on a starting guess that a learned potential had relaxed and DFT hadn't."]}}